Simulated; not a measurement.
{"step": "AlI3* → AlI2* + I*", "covered_by": "Me-amd*, 5 in the cell, or 2.5 a nm²", "abbreviations": {"Me-amd": "N,N'-dimethylacetamidinate, C4H9N2"}, "face": "Al₃Sc(111)", "about": "Part of a network of reactions for the thermal atomic layer deposition of Al3Sc on itself. The slab was cut from the crystal at rev-vdW-DF2's lattice (a = 4.094 Å), and is 7.3 Å thick, with its lowest 50% of atoms held and Al and Sc outermost. In rev-vdW-DF2 it had the lowest surface energy of 9 endings of 5 low-index faces that aren't polar, each in its smallest cell, at chemical potentials midway between those of the film's equilibria with its two neighbouring solids. In rev-vdW-DF2's tests of this slab with Cl, CO and an adatom, a finer k-mesh than the energies' moved an energy of adsorption by up to 0.03 eV (2.3%), a wider cell (where the site was the same) by 0.04 eV (2.8%), and more held layers by 0.11 eV (7.6%), where the percentages are of those energies' mean size.", "method": "Plane-wave PAW DFT in our DFT code. rev-vdW-DF2 made the structures and vibrations, from starts that learned potentials proposed, and r²SCAN+rVV10, optB88-vdW and RPBE are single points on those structures. optB88-vdW is close kin to rev-vdW-DF2, so their agreement shows little. RPBE has no dispersion, so it binds large fragments too weakly, to the slab and to each other. A star marks what is adsorbed. Energies are electronic, with no zero-point energy unless they say so. PET-MAD ran with D3 dispersion. The slab is Al84Sc28, with its lowest 56 atoms held, in a cell of 2.03 nm² by 25 Å, with a dipole correction. Its k-mesh is 2×2 shifted for structures and 2×2 shifted for energies, which are extrapolated from a Gaussian smearing of 0.2 eV. Each energy had a search for lower electronic states. rev-vdW-DF2's also tested for a magnet, and the other methods have spin only where it found one. In a bond or a structure the slab's atoms are marked (s) and the layer's (l), and z is from the slab's highest atom under the layer alone. Atoms count as bonded within 1.22 times the sum of their covalent radii plus 0.1 Å, and hollows of different stacking aren't told apart. Wavenumbers are with the slab held still, so by the reduced mass the stretch of a bond to one of its atoms is too low, by up to about half where that atom is much the lighter. The layer is held still too, so the stretch of a heavy atom's bond to one of its light atoms can be several times too low. The layer's copies are spectators, and whatever the equation names is added to them. Every structure has that same count, which stay whole on the slab but are arranged anew, and its energy is taken against the layer alone, as its own search arranged it, which needn't be the lowest way. What is added can squeeze the spectators into the rest of a small cell, which can cost more than on a wide face at this coverage. Only a metal atom that is added, bare or in a complex, may bond to spectators, and not if one of its ligands is their like. Any other bond to one counts as another species, and so as another step. Whether such a layer would form, or last at a process's temperature, isn't tested here. Each reactant and product is at its lowest found, in a cell of its own with the whole layer. But AlI3* was sought by landing the free molecule, so a lower form may lie behind a barrier. A path may pass through such a form, and the values still count from the given one.", "the_layer_alone_in_rev-vdW-DF2": {"copies_by_their_bonds": {"N to 1 Al; N to 1 Sc": 2, "C to 1 Al and 1 Sc; N to 1 Al and 1 Sc (×2)": 2, "C to 1 Sc; N to 1 Al and 1 Sc (×2)": 1}}, "search": "The learned potential PET-MAD began 18 scans and 40 guesses with the bonds half made, tried tops in 64 further arrangements of the spectators, and refined the lowest. DFT tried 2 of its lowest paths, and a lower one may exist. Moves between sites, of the spectators too, are taken to be faster than the step.", "known_errors": ["Against 15 barriers of small molecules on Ru, Rh, Ir and NiAl, derived from measurements (three are those of functionals that match molecular beams, one of them RPBE), the mean absolute error was 0.41 eV (46% of the mean size) in rev-vdW-DF2, 0.50 (55%) in r²SCAN+rVV10, 0.35 (39%) in optB88-vdW and 0.16 (18%) in RPBE. On average rev-vdW-DF2 put the 7 from the gas 0.56 eV (77%) too low, the 5 splittings on the surface 0.29 eV (31%) too low and the 3 recombinations 0.28 eV (22%) too high. In rev-vdW-DF2, 29 differences between them of over 0.2 eV (0.87 on average) were 58% off, and 86% had the right sign. So rev-vdW-DF2 missed our pass mark (0.2 eV and 25%, with differences under 50% off and 85% right in sign). RPBE met it. Trends between faces are barely tested. No measured case had a halogen, a precursor or a large ligand, or was on Mo or a silicide.", "In all 26 whole reactions that were checked against tabulated enthalpies (of metal halides, carbonyls and RuO₄), all four methods put the way from the gaseous precursor to the film too far uphill, by a mean 1.6 to 1.9 eV a molecule (47% to 57% of the mean size). Their spread doesn't show this error, and how it's shared among the steps is unknown.", "That check is of clean faces. Among spectators only two values were checked, water's binding among O on Ru and CO's barrier to burning among O on Rh (with 0.44 of a layer, against the measured 0.5), and the mean absolute error was 0.18 eV (20% of the mean size) in rev-vdW-DF2, 0.33 (37%) in r²SCAN+rVV10, 0.18 (21%) in optB88-vdW and 0.27 (30%) in RPBE. These are too few for a pass.", "A lower arrangement may exist. A fragment that is no step's reactant has seldom had such a start.", "Of 161 random states and tops on covered faces, a search twice as long from another seed found one lower by over 0.1 eV for 29 (18%), by 1.12 eV at most, and only a higher one for 25. It found one for 1 of the 2 that had none.", "In 14 random cases with no spin in the narrower cells, VASP's r²SCAN+rVV10 gave the saddles' heights over their two ends within 0.008 eV of this program's on average (1.0% of their mean size), and 0.04 eV at worst."], "outcome": "The top is a saddle that was converged on DFT's forces, with a negative curvature along its mode. DFT relaxations from its two sides gave the structures before and after it. Those could stop at 0.05 eV/Å, so either may be a shelf and no true minimum.", "top_above_the_reactants_eV": {"covered": {"rev-vdW-DF2": 0.17, "r²SCAN+rVV10": 0.11, "optB88-vdW": 0.18, "RPBE": 0.19, "range": "0.08 eV, 49% of their mean size (0.07 eV without RPBE)"}, "clean": {"rev-vdW-DF2": 0.19, "r²SCAN+rVV10": 0.18, "optB88-vdW": 0.2, "RPBE": 0.14}}, "top_above_the_free_molecule_eV": {"covered": {"rev-vdW-DF2": -1.88, "r²SCAN+rVV10": -2.0, "optB88-vdW": -1.98, "RPBE": -0.11, "range": "1.89 eV, 127% of their mean size (0.12 eV without RPBE)", "signs": "agree"}, "clean": {"rev-vdW-DF2": -2.34, "r²SCAN+rVV10": -2.35, "optB88-vdW": -2.35, "RPBE": -1.13}}, "rise_of_the_top_from_the_clean_face_eV": {"rev-vdW-DF2": 0.46, "r²SCAN+rVV10": 0.35, "optB88-vdW": 0.36, "RPBE": 1.03, "range": "0.68 eV, 124% of their mean size (0.11 eV without RPBE)", "signs": "agree"}, "entrance": "PET-MAD pressed the molecule through the layer onto the slab and lifted it off in several ways, and DFT relaxed only the highest point of the lowest one or two, with the height of its centre held and springs that keep its bonds from stretching far, which can raise it. A point whose layer then moved by over 0.8 Å is passed over, so the easiest way in may be lower. It lay 7.2 Å from the slab, and at -0.25 eV against the free molecule in rev-vdW-DF2. So no clear barrier over the gas was seen, but the potential may hide one further in. The layer moved by up to 0.4 Å in that relaxation, so a point further in may lie higher.", "rates": {"about": "By transition-state theory, at kT/h over the highest in free energy of the top and the two sides, with no tunnelling, diffusion or count of equivalent paths. Where two fragments meet, a constant is per site, and is to be multiplied by both coverages. The adsorbate's atoms vibrate harmonically on a rigid slab, with imaginary modes and those under 50 cm⁻¹ raised to that, which understates the entropy of what is loosely bound. They leave out the layer's own vibrations and the entropy of its arrangements. The products apart have no energy here, so no rise to them is counted.", "°C": [200, 300, 400], "forward": {"rev-vdW-DF2_zero_point_change_to_the_top_eV": -0.01, "rev-vdW-DF2_prefactor_over_the_top_at_300_°C_per_s": "3.5e+12", "log10_rate_constant_per_s": {"rev-vdW-DF2": [10.9, 11.2, 11.4], "r²SCAN+rVV10": [11.4, 11.6, 11.8], "optB88-vdW": [10.7, 11.1, 11.3], "RPBE": [10.6, 11.0, 11.2], "range": [0.8, 0.6, 0.6], "range_without_RPBE": [0.7, 0.5, 0.5]}}, "from_the_gas": {"about": "Of an ideal gas that is trapped at every collision, and then either leaves or takes this step, on 15 sites a nm². It assumes a free way to where the path begins, which may be a ready hole in the layer, so the real chance may be orders of magnitude lower.", "collisions_per_site_and_s_at_10_Pa": [4000.0, 3600.0, 3400.0], "log10_chance_per_collision_if_the_way_in_is_free": {"rev-vdW-DF2": [0.0, 0.0, 0.0], "r²SCAN+rVV10": [0.0, 0.0, 0.0], "optB88-vdW": [0.0, 0.0, 0.0], "RPBE": [-3.8, -3.8, -3.8], "range": [3.8, 3.8, 3.8], "range_without_RPBE": [0.0, 0.0, 0.0]}}}, "in_rev-vdW-DF2": {"apart": {"AlI3*": "Al to 2 Al and 1 Sc; I to 1 Sc; I to 1 Al and 1 Sc"}, "along_the_path": {"before": {"eV_against_the_top_on_the_structures_mesh": -0.16, "parting_Al1–I2_Å": 2.69, "bonded": "Al to 1 Al and 1 Sc; I to 1 Sc; I to 1 Al and 1 Sc"}, "top": {"eV_against_the_top_on_the_structures_mesh": 0.0, "parting_Al1–I2_Å": 3.26, "bonded": "Al to 3 Al; I to 1 Sc (×2)"}, "after": {"eV_against_the_top_on_the_structures_mesh": -0.01, "parting_Al1–I2_Å": 3.65, "bonded": "Al to 3 Al; I to 1 Sc (×2)"}}, "at_the_top": {"bonds_to_the_slab_Å": {"Al1–Al(s)": [2.62, 2.81, 2.81], "I2–Sc(s)": [2.92], "I3–Sc(s)": [3.21]}, "own_bonds_Å": {"Al1–I3": 2.79, "Al1–I4": 2.67}, "bader_charge_e": -1.26, "bader_charges_e": {"Al1": 0.77, "I2": -0.64, "I3": -0.67, "I4": -0.73}, "work_function_eV": {"the_layer_alone": 2.73, "with_it": 3.24}, "wavenumbers_cm-1": "23i 31 37 41 50 56 64 74 86 105 214 275", "to_the_nearest_spectators_Å": ["I3–H(l) 2.84", "I3–H(l) 2.85", "I3–H(l) 2.87"], "structure_Å": "Al1 0.00 0.00 1.71; I2 3.11 -0.05 2.69; I3 -1.04 2.36 2.74; I4 -0.57 -1.56 3.80; Al(s) -1.80 0.49 -0.39; Al(s) 1.00 1.51 -0.43; Al(s) 0.47 -1.45 -0.43; Sc(s) 3.13 -0.37 -0.21; Sc(s) -1.22 3.28 -0.32; H(l) -2.11 4.91 3.41; H(l) 1.65 3.30 2.67; H(l) -3.60 1.56 1.71"}}, "notes": ["Some of the clean face's values are from a cell of another width."], "doubts": ["Some of these results are doubtful; see the notes after them."], "notes_on_the_results": {"doubts": ["In rev-vdW-DF2 1 of 6 starts of AlI3* didn't stay as they were. The lowest of those became AlI2* + I*, 0.23 eV above the given state, which may be short-lived.", "On PET-MAD 7 of 56 starts of AlI3* broke up, so it may split where it reaches the slab, as most of those starts put it in a ready hole in the layer. Its state is only the lowest that stayed whole."]}, "run_times": ["a search for a fragment's layers with the learned potential PET-MAD (247 atoms): 7,625 s on 16 vCPUs (AMD EPYC).", "anneals by molecular dynamics, and relaxations with a learned potential, and not DFT (187 atoms): 129 s on one shared H100.", "relaxations with a learned potential, and not DFT (187 atoms): 2 s on one shared H100.", "rev-vdW-DF2 relaxation of a slab in our DFT code, 4 runs (187 atoms): 319 to 645 s each on 16 vCPUs (AMD EPYC).", "rev-vdW-DF2 single point on a slab in our DFT code, with a search for lower electronic states, 4 runs (187 to 191 atoms): 49 to 371 s each on 16 vCPUs (AMD EPYC, Intel Xeon).", "a search for a fragment's poses with the learned potential PET-MAD (116 atoms): 979 s on 16 vCPUs (AMD EPYC).", "a search for a step's saddles with the learned potential PET-MAD, 2 runs (116 to 191 atoms): 1,966 to 2,474 s each on 16 vCPUs (AMD EPYC, Intel Xeon).", "a search for a fragment's poses among spectators with the learned potential PET-MAD (191 atoms): 1,952 s on 16 vCPUs (AMD EPYC).", "rev-vdW-DF2 search for a saddle and its ends in our DFT code, with the learned potential PET-MAD choosing the steps (191 atoms): 1,422 s on 16 vCPUs (AMD EPYC).", "r²SCAN+rVV10 single point on a slab in our DFT code, with a search for lower electronic states, 2 runs (187 to 191 atoms): 136 to 140 s each on 16 vCPUs (AMD EPYC).", "optB88-vdW single point on a slab in our DFT code, with a search for lower electronic states, 2 runs (187 to 191 atoms): 61 to 100 s each on 16 vCPUs (AMD EPYC).", "RPBE single point on a slab in our DFT code, with a search for lower electronic states, 2 runs (187 to 191 atoms): 47 to 53 s each on 16 vCPUs (AMD EPYC, Intel Xeon).", "rev-vdW-DF2 force constants of an adsorbate by finite differences in our DFT code (191 atoms): 543 s on 16 vCPUs (AMD EPYC)."]}